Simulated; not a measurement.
{"formula": "Cs3KTc2O8", "space_group": "C2/m", "property": "relaxed structure and formation energy", "method": {"name": "r²SCAN", "program": "dft", "known_error": "On oxides and halides in our tests, it missed measured formation enthalpies by 0.07 eV per atom and volumes by 1% on average. Its competing phases and elements may have used any of our builds. Put on one zero, their energies agreed within 0.13 meV per atom in nine of ten, but about one magnetic run in fifty ended in another state."}, "notes": ["A learned potential took the relaxation's first steps, and DFT finished it. No distortion of lower symmetry was looked for, except any that an order of spins or orbitals brings, so the crystal may be unstable against one.", "The hull is built from a list of measured and predicted phases of these elements, in the same method. Most of those were relaxed by a learned potential and then loosely by DFT, which in a few left the potential's cell as it was.", "In our tests the cohesive energies of 22 transition metals missed by 0.4 eV per atom on average, and a compound carries its elements' errors in proportion.", "The density takes Tc's mass number as 98.", "A label such as Cs1 counts that element's sites, in the structure's order.", "The formation energy is relative to bcc Cs, bcc K, hcp Tc and O₂ molecules.", "Technetium has no stable isotope, so this crystal is radioactive.", "r²SCAN can choose the wrong magnetic order, or give one to a crystal that really has none."], "caution": "Some of these results are doubtful; see the notes after them.", "structure": {"cell": {"a": 11.128, "b": 6.459, "c": 8.382, "beta": 90.25}, "sites": [["Cs", "2a", 0, 0, 0], ["Cs", "4i", 0.3335, 0, 0.3388], ["K", "2c", 0, 0, 0.5], ["Tc", "4i", 0.3327, 0, 0.7852], ["O", "4i", 0.1828, 0, 0.7098], ["O", "4i", 0.3227, 0, 0.9929], ["O", "8j", 0.0915, 0.2823, 0.2956]], "relaxed_in": "r²SCAN", "before_relaxation": {"source": "a calculated one from the Alexandria database", "space_group": "P-3m1", "cell": {"a": 6.591, "c": 8.526}, "sites": [["Cs", "1a", 0, 0, 0], ["Cs", "2d", "1/3", "2/3", 0.3292], ["K", "1b", 0, 0, 0.5], ["Tc", "2d", "1/3", "2/3", 0.78], ["O", "2d", "1/3", "2/3", 0.9881], ["O", "6i", 0.1861, 0.8139, 0.7038]]}}, "values": {"formation_energy_eV_per_atom": -1.862, "energy_above_hull_meV_per_atom": 0, "cohesive_energy_eV_per_atom": 4.59, "band_gap_eV": 0.16, "gap_is_direct": true, "least_direct_gap_eV": 0.16, "density_g_per_cm3": 4.2, "volume_Å3_per_atom": 21.51, "magnetic_order": "ferromagnetic", "kind_of_order_is_decided_in_this_method": false, "net_moment_μB_per_formula_unit": 2.0, "dimensions_of_bonding": 3, "is_polar": false, "nearest_neighbours_Å": {"Tc–O": 1.75, "K–O": 2.68, "Cs–O": 2.9}, "neighbours": {"Cs1": "12 O at 3.18 to 3.78 Å", "Cs2": "10 O at 2.90 to 3.54 Å", "K": "6 O (2 at 2.68 and 4 at 2.70 Å) [KO₆ octahedron, angles 83 to 97°]", "Tc": "4 O (1 at 1.75, 2 at 1.77 and 1 at 1.78 Å) [TcO₄ tetrahedron, angles 105 to 114°]", "O1 and O3": "1 Tc at 1.77 to 1.78 Å, 1 K at 2.68 to 2.70 Å and 4 Cs at 3.18 to 3.54 Å", "O2": "1 Tc at 1.75 Å and 4 Cs (1 at 2.90, 1 at 3.59 and 2 at 3.78 Å)"}, "shortest_distances_of_other_pairs_Å": {"Cs–Tc": 3.74, "Cs–K": 3.95}, "lowest_mixture_of_other_formulas": [{"formula": "Cs2TcO4", "space_group": "Pnma", "share_of_atoms": 0.75, "formation_energy_eV_per_atom": -1.865, "structure_is_by_analogy": true}, {"formula": "K2TcO4", "space_group": "C2/m", "share_of_atoms": 0.25, "formation_energy_eV_per_atom": -1.853, "structure_is_by_analogy": true}], "energy_above_that_mixture_meV_per_atom": 0}, "notes_on_the_results": {"notes": ["Another state ties with parallel spins, which are shown by convention.", "The lowest orders that were compared lie within 1 meV per magnetic atom of each other, so in this method the crystal would order only below about 10 K, if at all, unless other pairs of spins couple more strongly.", "The crystal's relaxation began in space group P-3m1 with 14 atoms in the primitive cell, and didn't keep that symmetry.", "Another structure of this formula, one from Alexandria in space group P-3m1, is level with the crystal, and has nearly the same volume.", "The magnetic order is undecided, since the lowest states are too close to rank with confidence.", "The starting structure's symmetry leaves electrons in a partly filled degenerate level, so strains that split it were tried too, and led to this state.", "The band gap is direct, at the zone-boundary point k = (1, 0, 0). Both edges of the gap belong to the majority spin. Here k is in the reciprocal axes of the conventional cell.", "Without a U, the gap in r²SCAN of a compound with moments on an open d shell can be several times too narrow."]}, "run_times": {"relaxation_and_ground_state": ["The learned potential PET-MAD, first guess at the structure, which DFT may not use (14 atoms): 13 s on 4 vCPUs (Intel Xeon).", "r²SCAN single point, 5 runs (14 atoms): from 10 s (100 k-points, light settings) to 22 s (144 k-points, spin-polarised, light settings) on 4 vCPUs (Intel Xeon), summing to 81 s.", "r²SCAN single point, 20 runs (spin-polarised): from 6 s (28 atoms, 50 k-points, light settings) to 43 s (28 atoms, 72 k-points, light settings) on 16 vCPUs, summing to 5.8 min.", "r²SCAN relaxation, 5 runs (spin-polarised): from 12 s (14 atoms, 144 k-points, 6 steps) to 66 s (14 atoms, 144 k-points, 10 steps) on 16 vCPUs, summing to 2.5 min.", "r²SCAN single point with band energies, 2 runs (14 atoms, 144 k-points, spin-polarised): 11 s (bands at 15 k-points) and 39 s (bands at 138 k-points) on 16 vCPUs (Intel Xeon).", "Together these used 2.5 vCPU-hours."]}}